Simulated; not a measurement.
{"formula": "Cd2ZnTe2Se", "space_group": "Cmc2_1", "property": "surface energy and band edges", "of": {"face": "(1 0 0)", "termination": "CdTe, with ZnSe at 2.08 Å beneath it as cut"}, "method": {"name": "r²SCAN+rVV10 on a slab, with HSE06 for the band edges that are marked so", "program": "dft", "known_error": "In our tests on ten faces, ionisation energies were on average 0.4 eV off in HSE06 and 0.8 in r²SCAN, and up to 1.1 and 1.7 too low (MgO), and seven faces' affinities 0.3 and 0.4 eV off on average, and up to 0.9 and 1.2; the surface energy is untested."}, "notes": ["The cut breaks 7.4 Cd–Te (2.82 Å) bonds per nm², for the two new faces together.", "The slab is bare and stoichiometric. A learned potential (PET-OMat) chose its cut and starting positions, from which r²SCAN+rVV10 relaxed it, with its middle held. A reconstruction may have been missed.", "The remaining notes are on the crystal's structure and ground state.", "The gap in r²SCAN+rVV10 is typically 20 to 30% too narrow, by our tests.", "With spin–orbit coupling a gap in r²SCAN+rVV10 is usually too narrow, so it needn't be nearer the real one than the gap without."], "structure": {"cell": {"a": 13.283, "b": 7.594, "c": 7.158}, "sites": [["Cd", "8b", 0.1564, 0.1779, 0], ["Zn", "4a", 0, 0.3558, 0.4768], ["Te", "8b", 0.1562, 0.1794, 0.6063], ["Se", "4a", 0, 0.3562, 0.1321]], "relaxed_in": "r²SCAN+rVV10", "starting_structure": "a calculated one from the Alexandria database", "slab": {"atoms": 36, "thickness_A": 19.9, "surface_cell": {"a": 7.16, "b": 7.59, "gamma": 90.0}}}, "values": {"surface_energy_J_per_m2": 0.37, "ionisation_energy_eV": 5.54, "electron_affinity_eV": 4.23, "ionisation_energy_hse06_eV": 5.79, "electron_affinity_hse06_eV": 4.05, "gap_at_face_eV": 1.32, "tensile_surface_stress_averaged_over_directions_N_per_m": 0.6, "outer_atoms_move_out_from_slab_middle_A": {"Te": 0.23, "Cd": -0.55}}, "ground_state": {"method": "r²SCAN+rVV10", "program": "dft", "energy_above_hull_meV_per_atom": 30, "magnetic_order": "none"}, "notes_on_the_results": {"notes": ["The values leave out spin–orbit coupling, which takes the crystal's gap from 1.32 to 1.12 eV, and can move both band edges."]}, "run_times": {"this_property": ["The learned potential PET-OMat, first guess at the structure, which DFT may not use (12 atoms): 7 s on 4 vCPUs (AMD EPYC).", "The learned potential PET-OMat, screening and relaxations of candidate slabs, 3 runs (at most 128 atoms): from 55 s (1 face) to 5.1 min (12 faces) on 16 vCPUs (AMD EPYC), summing to 7.0 min.", "r²SCAN+rVV10 relaxation in a fixed cell, 2 runs (cell with vacuum): 53 s (24 atoms, 9 k-points, 5 steps) and 3.0 min (36 atoms, 6 k-points, 4 steps) on 4 vCPUs.", "r²SCAN+rVV10 single point, 5 runs: from 16 s (12 atoms, 42 k-points) to 62 s (36 atoms, 6 k-points, cell with vacuum) on 4 vCPUs, summing to 2.5 min.", "r²SCAN+rVV10 relaxation in a fixed cell, 4 runs (cell with vacuum): from 24 s (24 atoms, 9 k-points, 4 steps) to 1.7 min (60 atoms, 6 k-points, 6 steps) on 16 vCPUs (AMD EPYC), summing to 3.3 min.", "r²SCAN+rVV10 single point, 4 runs (cell with vacuum): from 14 s (24 atoms, 9 k-points) to 47 s (60 atoms, 6 k-points) on 16 vCPUs (AMD EPYC), summing to 1.7 min.", "r²SCAN+rVV10 single point, 3 runs (cell with vacuum): from 27 s (24 atoms, 4 k-points) to 36 s (36 atoms, 2 k-points) on 4 vCPUs (AMD EPYC), summing to 93 s.", "r²SCAN+rVV10 single point with band energies, 3 runs (cell with vacuum): from 50 s (36 atoms, 9 k-points, bands at 16 k-points) to 2.4 min (60 atoms, 6 k-points, bands at 14 k-points) on 16 vCPUs (AMD EPYC), summing to 4.0 min.", "r²SCAN+rVV10 single point with band energies, 2 runs (12 atoms, bands at 1 k-point): 13 s (3×3×3 k-mesh) and 17 s (48 k-points) on 4 vCPUs (AMD EPYC).", "HSE06 single point (12 atoms, 48 k-points): 49 s on 16 vCPUs (Intel Xeon 6975P-C).", "HSE06 single point, 3 runs (cell with vacuum): from 43 s (24 atoms, 4 k-points) to 52 s (36 atoms, 2 k-points) on 16 vCPUs (AMD EPYC), summing to 2.4 min.", "Together these used 5.7 vCPU-hours.", "These runs were for 3 cuts of its faces together."]}}